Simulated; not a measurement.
{"formula": "Co3Te2Se2", "space_group": "C2/m", "property": "relaxed structure and formation energy", "method": {"name": "r²SCAN", "program": "dft", "known_error": "On magnetic metals in our tests, it missed measured formation enthalpies by 0.08 eV per atom and volumes by 2% on average. Its competing phases and elements may have used any of our builds. Put on one zero, their energies agreed within 0.13 meV per atom in nine of ten, but about one magnetic run in fifty ended in another state."}, "notes": ["A learned potential took the relaxation's first steps, and DFT finished it. No distortion of lower symmetry was looked for, except any that an order of spins or orbitals brings, so the crystal may be unstable against one.", "The values with spin–orbit coupling rest on a further run, with no atom moved and the spins started along c. All the others leave it out.", "The hull is built from a list of measured and predicted phases of these elements, in the same method. Most of those were relaxed by a learned potential and then loosely by DFT, which in a few left the potential's cell as it was.", "In our tests the cohesive energies of 22 transition metals missed by 0.4 eV per atom on average, and a compound carries its elements' errors in proportion.", "The states at the Fermi level are averaged over about 0.1 eV.", "A label such as Co1 counts that element's sites, in the structure's order.", "Our list of phases has no other structure of this formula, so none was compared.", "Without a U, r²SCAN can turn an insulating sulfide or selenide with moments into a metal, as r²SCAN did GaV₄S₈ in our tests, though most such metals had no gap in HSE06 either.", "r²SCAN can give a metal moments that are too large, or that the real one lacks, and can choose the wrong order."], "structure": {"cell": {"a": 12.206, "b": 3.792, "c": 6.382, "beta": 117.79}, "sites": [["Co", "2a", 0, 0, 0], ["Co", "4i", 0.2543, 0, 0.2308], ["Te", "4i", 0.3704, 0, 0.6928], ["Se", "4i", 0.1378, 0, 0.8155]], "relaxed_in": "r²SCAN", "before_relaxation": {"source": "a calculated one from the Alexandria database", "space_group": "C2/m", "cell": {"a": 12.208, "b": 3.785, "c": 6.362, "beta": 120.16}, "sites": [["Co", "2a", 0, 0, 0], ["Co", "4i", 0.2591, 0, 0.2279], ["Te", "4i", 0.3698, 0, 0.7024], ["Se", "4i", 0.1286, 0, 0.8025]]}}, "values": {"formation_energy_eV_per_atom": -0.177, "energy_above_hull_meV_per_atom": 68, "cohesive_energy_eV_per_atom": 3.57, "band_gap_eV": 0.0, "states_at_fermi_level_per_eV_per_atom": 0.33, "unenhanced_sommerfeld_coefficient_mJ_per_K2_per_mol_of_atoms": 0.77, "density_g_per_cm3": 7.5, "volume_Å3_per_atom": 18.67, "magnetic_order": "antiferromagnetic", "kind_of_order_is_decided_in_this_method": true, "net_moment_μB_per_formula_unit": 0.0, "formation_energy_with_spin_orbit_eV_per_atom": -0.174, "band_gap_with_spin_orbit_eV": 0.0, "states_at_fermi_level_with_spin_orbit_per_eV_per_atom": 0.32, "dimensions_of_bonding": 3, "is_polar": false, "nearest_neighbours_Å": {"Co–Se": 2.35, "Co–Te": 2.61}, "neighbours": {"Co1": "2 Se at 2.46 Å, 4 Te at 2.66 Å and 2 Co at 2.75 Å [CoSe₂Te₄ octahedron]", "Co2": "3 Se (1 at 2.35 and 2 at 2.40 Å), 3 Te (1 at 2.61 and 2 at 2.62 Å) and 1 Co at 2.75 Å [CoSe₃Te₃ octahedron, angles 81 to 104°]", "Te": "5 Co (1 at 2.61, 2 at 2.62 and 2 at 2.66 Å)", "Se": "4 Co (1 at 2.35, 2 at 2.40 and 1 at 2.46 Å)"}, "lowest_mixture_of_other_formulas": [{"formula": "CoSe", "space_group": "F-43m", "share_of_atoms": 0.571, "formation_energy_eV_per_atom": -0.304, "structure_is_by_analogy": true}, {"formula": "CoTe2", "space_group": "Pnnm", "share_of_atoms": 0.429, "formation_energy_eV_per_atom": -0.167, "structure_is_from": "the Materials Project"}], "energy_above_that_mixture_meV_per_atom": 68}, "notes_on_the_results": {"notes": ["Through its 4 Te and 2 Se, Co1 shares faces with 2 Co, edges with 2 Co, and corners with 12 Co (Co–Se/Te–Co 125 to 131°). Through its 3 Te and 3 Se, Co2 shares a face with 1 Co, edges with 6 Co, and corners with 6 Co (Co–Se/Te–Co 125 to 131°).", "The formation energy is relative to ferromagnetic fcc Co (lower in r²SCAN than its usual form), trigonal Te and trigonal Se."]}, "run_times": {"relaxation_and_ground_state": ["The learned potential PET-OMat, first guess at the structure, which DFT may not use (7 atoms): 9 s on 4 vCPUs (AMD EPYC).", "r²SCAN single point, 11 runs (7 atoms): from 11 s (270 k-points, light settings) to 43 s (240 k-points, spin-polarised, light settings) on 4 vCPUs (AMD EPYC), summing to 4.9 min.", "r²SCAN single point, 17 runs: from 10 s (14 atoms, 135 k-points, spin-polarised, light settings) to 36 s (14 atoms, 144 k-points, spin-polarised, light settings) on 16 vCPUs (AMD EPYC), summing to 5.1 min.", "r²SCAN relaxation, 4 runs: from 16 s (7 atoms, 288 k-points, 6 steps) to 43 s (14 atoms, 384 k-points, spin-polarised, 5 steps) on 16 vCPUs (AMD EPYC), summing to 1.8 min.", "r²SCAN single point with band energies (14 atoms, 384 k-points, bands at 260 k-points, spin-polarised): 62 s on 16 vCPUs (AMD EPYC).", "r²SCAN single point with density of states (14 atoms, 80 k-points, 640-point k-mesh for the density of states, spin-polarised): 35 s on 16 vCPUs (AMD EPYC).", "r²SCAN+SOC single point with density of states (14 atoms, 80 k-points, 640-point k-mesh for the density of states): 1.8 min on 16 vCPUs (AMD EPYC).", "Together these used 3.1 vCPU-hours."]}}